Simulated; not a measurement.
{"material": "amorphous La₈₈Si₁₂ oxynitride with 18% N", "nominal_atomic_percent": {"La": 36.2, "N": 10.6, "O": 48.27, "Si": 4.94}, "how_its_cells_were_made": "The learned potential PET-MAD-S 1.6 cooled 6 melts of about 102 atoms (starting temperature 3500 to 4000 K) at 77 to 240 K/ps, with its pressure corrected to DFT's, to 45% of their starting temperature, and then to 300 K in a few ps. VASP, in r²SCAN+rVV10 without spin, then relaxed each glass's atoms and volume at 0 K. Springs kept the hot anions from pairing. So fast a quench leaves more disorder than a real glass has, and the composition may really crystallise or unmix.", "cell": "Number 4 of 6. One cell's values scatter about the glass's.", "atoms_in_the_cell": {"La": 37, "N": 11, "O": 49, "Si": 5}, "structure": {"method": "A learned potential's quench, last relaxed in r²SCAN+rVV10 by our DFT code.", "cubic_cell_side_angstrom": 12.088, "positions_angstrom": {"La": [[3.87, 3.96, 11.58], [4.09, 6.04, 8.38], [2.1, 10.51, 2.46], [5.91, 3.23, 6.07], [4.7, 0.8, 1.4], [8.86, 8.25, 6.04], [6.73, 1.7, 10.38], [5.25, 8.35, 1.93], [8.54, 6.84, 2.48], [11.71, 5.43, 8.05], [8.08, 11.78, 7.26], [4.16, 11.46, 10.32], [6.4, 3.92, 2.37], [2.58, 12.06, 5.64], [1.69, 6.74, 2.21], [10.07, 11.4, 10.5], [1.27, 9.68, 10.25], [10.67, 4.77, 4.25], [8.37, 1.34, 4.09], [1.24, 0.83, 11.7], [4.88, 6.67, 4.96], [1.13, 8.55, 5.23], [7.48, 5.53, 11.4], [6.69, 9.36, 9.66], [9.71, 2.16, 1.18], [3.09, 3.12, 3.89], [10.94, 8.98, 1.03], [11.25, 2.12, 6.21], [11.04, 5.1, 0.06], [9.77, 7.82, 9.8], [5.54, 11.32, 4.71], [8.23, 5.13, 7.9], [7.85, 11.22, 0.98], [10.1, 2.66, 9.61], [2.31, 2.6, 8.09], [10.57, 10.75, 3.97], [11.72, 10.95, 7.3]], "N": [[6.73, 8.01, 3.91], [3.47, 0.29, 3.37], [8.97, 9.25, 2.54], [7.95, 10.44, 4.96], [12.02, 10.93, 11.96], [8.8, 1.23, 11.28], [4.93, 4.41, 4.25], [6.32, 10.43, 2.58], [0.92, 10.8, 4.56], [4.14, 10.34, 6.24], [9.69, 4.97, 10.01]], "O": [[10.43, 2.51, 3.92], [3.64, 2.28, 6.09], [6.17, 3.63, 11.75], [0.16, 3.21, 8.53], [10.1, 0.16, 5.72], [11.33, 9.7, 9.31], [11.75, 5.58, 2.31], [3.43, 7.75, 6.76], [0.23, 6.83, 9.93], [5.02, 6.11, 10.64], [0.2, 6.21, 5.76], [3.8, 3.95, 9.19], [6.57, 6.33, 1.36], [0.33, 8.63, 2.78], [9.59, 0.11, 2.27], [9.21, 6.42, 4.63], [9.84, 6.86, 7.72], [1.51, 5.28, 11.76], [10.96, 9.21, 5.82], [7.5, 7.12, 9.55], [8.42, 9.61, 8.11], [3.22, 8.44, 3.17], [8.6, 9.74, 11.16], [2.99, 11.31, 0.35], [8.94, 4.47, 1.3], [10.11, 4.08, 6.85], [7.58, 3.44, 4.4], [11.47, 2.6, 11.79], [4.06, 3.09, 1.73], [4.06, 9.35, 8.87], [1.81, 11.91, 9.75], [6.71, 1.01, 5.81], [0.92, 0.87, 6.98], [3.67, 6.75, 0.74], [5.85, 5.62, 6.92], [2.15, 5.04, 7.11], [10.2, 0.45, 8.43], [0.92, 7.86, 0.09], [7.73, 2.92, 8.6], [0.91, 3.75, 5.17], [1.77, 9.65, 7.49], [3.66, 1.65, 11.13], [6.41, 11.71, 8.99], [2.77, 7.32, 10.42], [5.95, 11.8, 11.75], [4.95, 8.68, 11.5], [9.79, 7.13, 0.16], [6.99, 1.57, 2.11], [2.43, 5.83, 4.45]], "Si": [[4.18, 7.27, 11.38], [1.36, 6.73, 11.08], [7.53, 9.53, 3.54], [1.49, 5.21, 5.63], [3.43, 9.32, 7.35]]}}, "density": {"method": "The volume that VASP's r²SCAN+rVV10 gave after the learned potential's quench.", "known_error": "It was 4% from the measured density (root mean square) in 45 oxide glasses and dense films.", "g_per_cm3": 5.85}, "thermal_conductivity": {"method": "Calculated by the harmonic theory of Allen and Feldman, in r²SCAN+rVV10 without spin, by our plane-wave PAW DFT code. That relaxed the cell's atoms again at its volume, to 0.003 eV/Å, and found its force constants by perturbation theory, at 500 eV and Γ. They were interpolated to 4×4×4 wavevectors, with the long-ranged forces of the Born charges. A mode's diffusivity sums its couplings to the others by the heat flux, and we gave that sum's delta function a Gaussian's standard deviation of 0.78 meV, which is four spacings of the lower half of the modes. The modes have Bose–Einstein statistics, and the structure is frozen at every temperature. Anharmonicity, the long free paths of sound waves, any electrons' heat and a film's interfaces are left out.", "known_error": "It usually reads low, and it failed its check on films. For about 55 bulk oxide glasses at room temperature, it gave a median 0.8 of the measured value, and 0.65 to 1.1 for eight in ten. About a quarter of those were measured as diffusivities, which we multiplied by our own heat capacities. For 19 oxide and nitride films the median was 0.8 too, but that range was 0.5 to 1.6, and it predicted the changes between one laboratory's films no better than assuming none. In–Zn and In–Ga–Zn oxides read 0.45 to 0.75, and no oxide of Hf or Zr could be checked. Other temperatures are nearly unchecked, and the cold values can be much lower still, as Si₃N₄'s was at 100 K.", "cautions": ["Some of these results are doubtful; see the notes after them."], "at_300_k_w_per_m_k": 0.667, "along_x_y_and_z_at_300_k_w_per_m_k": [0.679, 0.68, 0.642], "by_temperature_w_per_m_k": {"100 K": 0.407, "150 K": 0.52, "200 K": 0.591, "250 K": 0.637, "300 K": 0.667, "400 K": 0.702, "500 K": 0.72, "600 K": 0.73}, "notes_on_the_results": {"cautions": ["In this cell, some interpolated modes away from Γ are imaginary, and are left out."]}}, "dielectric_response": {"method": "Perturbation theory in r²SCAN+rVV10 by our DFT code, on a shifted 2×2×2 mesh, with the ions' part from the harmonic modes at Γ. One soft mode can dominate that part in a cell.", "known_error": "These weren't themselves checked against measurements. In 356 oxide cells both constants were a median 2% above those of a method in VASP, whose static constant erred by about 25% against measured oxides. That one was 1.6 to 1.8 times too high for five of nine films with much La or Zr, and only 0.4 to 0.6 of the four highest measured constants, those of Nb₂O₅, SrTa₂O₆, LaLuO₃ and a bismuth borate.", "electronic_dielectric_constant": 4.59, "static_dielectric_constant": 26.9, "mean_born_charges_e": {"La": 3.95, "N": -3.21, "O": -2.58, "Si": 3.09}}, "notes_on_the_results": {"remarks": ["1 of the 6 melts showed Bragg peaks at first, and ended amorphous only when cooled again, faster."]}, "run_times": ["r²SCAN+rVV10 relaxation, perturbation theory with a field and Allen–Feldman sums in our DFT code (102 atoms): 794 s on 16 vCPUs (AMD EPYC)."]}